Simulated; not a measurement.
{"formula": "YCrO4", "space_group": "I4_1/amd", "property": "relaxed structure and ground state", "method": {"name": "r²SCAN+rVV10", "program": "dft", "in_general": "The crystal is relaxed with density functional theory in a plane-wave PAW code, using r²SCAN+rVV10, with spin. That is r²SCAN, a meta-GGA functional, with the nonlocal rVV10 term for dispersion forces. DFT starts from a learned potential's guess (PET-MAD or PET-OMat) where that lies near the starting structure, and from the starting structure too where the guess goes far. A few collinear magnetic orders are tried wherever a moment survives, and the relaxation keeps the starting symmetry unless such an order lowers it. All this is at 0 K, for perfectly ordered crystals, without zero-point energy, spin–orbit coupling or a Hubbard U.", "caveats": ["The ground state's runs didn't search the filling of the open d or f shell, so a state of lower energy, perhaps with a gap, may have been missed."]}, "caution": "Some of these results are doubtful; see the notes after them.", "structure": {"origin_choice": 2, "cell": {"a": 7.088, "c": 6.233}, "sites": [["Y", "4a", 0, 0.75, 0.125], ["Cr", "4b", 0, 0.25, 0.375], ["O", "16h", 0, 0.0659, 0.2025]], "relaxed_in": "r²SCAN+rVV10", "starting_structure": "a measured one from the Crystallography Open Database", "before_relaxation": {"space_group": "I4_1/amd", "origin_choice": 2, "cell": {"a": 7.112, "c": 6.251}, "sites": [["Y", "4a", 0, 0.75, 0.125], ["Cr", "4b", 0, 0.25, 0.375], ["O", "16h", 0, 0.068, 0.207]]}}, "values": {"volume_Å3_per_atom": 13.05, "density_g_per_cm3": 4.35, "formation_energy_eV_per_atom": -2.874, "cohesive_energy_eV_per_atom": 6.12, "band_gap_eV": 0.0, "magnetic_order": "ferromagnetic", "net_spin_moment_μB_per_formula_unit": 1.0, "largest_atomic_spin_moment_μB": 0.8}, "measured": ["Measured at an unlisted temperature: a = 7.112 Å and c = 6.251 Å (Comptes Rendus Hebdomadaires des Seances de l'Academie des Sciences 259, 411, 1964; COD 1008143). The relaxed volume is 1.0% smaller. In the measured cell, the relaxed fractional coordinates put every atom within 0.04 Å of its measured place."], "notes_on_the_results": {"notes": ["Relaxed YCrO₄: space group I4_1/amd, 12 atoms in the primitive cell, 13.05 Å³ per atom, 4.35 g/cm³", "Neighbours: Y has 8 O (4 at 2.29 and 4 at 2.42 Å) [distorted YO₈ triangular dodecahedron]. Cr has 4 O at 1.69 Å [CrO₄ tetrahedron, angles 101 to 114°]. O has 1 Cr at 1.69 Å and 2 Y at 2.29 and 2.42 Å. The shortest Y–Cr distance is 3.12 Å, Y–Y 3.87 Å and Cr–Cr 3.87 Å.", "Formation energy: −2.874 eV per atom, from hcp Y (space group P6_3/mmc, ferromagnetic in r²SCAN+rVV10, unlike the real metal; the moments lower it by about 40 meV per atom), antiferromagnetic bcc Cr (space group Im-3m) and O₂ molecules.", "Magnetism: ferromagnetic, with a net moment of 1.00 μB per formula unit (μ₀M = 0.149 T). The moments within atomic spheres, whose radii are about 0.4 of each atom's shortest bond and so grow with it, are Cr 0.80 μB.", "This is the lowest state found from 18 collinear starts. On the structure relaxed from parallel spins, rougher runs with fewer k-points give the states these energies in meV per Cr, by the share of Cr–Cr pairs that are opposed: parallel, 0; 1/4 at 3.87 Å, 1/4 at 5.87 Å and half at 5.90 Å, +10.7; half at 3.87 Å, half at 5.87 Å and half at 5.90 Å, +17.4; 1/4 at 3.87 Å, 3/4 at 5.87 Å and half at 5.90 Å, +17.4; all at 3.87 Å, all at 5.87 Å and none at 5.90 Å, +33. An order that turns over less often, as with two layers up and two down, or unevenly, as with one spin in four, lies closer to parallel spins, at +10.7 meV per Cr in the rougher runs, but isn't counted as the best other state. The list leaves out further states, from +27 up.", "The Cr ions lie on a symmetry axis with their d level partly filled. Uniform strains that split it led to no clearly lower state, but no run started from a Jahn–Teller distortion that alternates from ion to ion. So r²SCAN+rVV10 could have missed a gap that needs such a distortion, or an order of the orbitals or charges.", "Band gap (r²SCAN+rVV10): none, so it is a metal. The density of states at the Fermi level, averaged over about 0.1 eV, is 0.53 per eV per atom. Its spin polarisation is 100%, in favour of the majority spin. It is a half-metal: the minority spin has a gap of 3.15 eV, with the Fermi level 2.52 eV above the gap's lower edge."]}, "run_times": {"this_calculation": ["r²SCAN+rVV10 single point, 15 runs (12 atoms): from 5 s (5×5×5 k-mesh, light settings) to 12 s (72 k-points, spin-polarised, light settings) on 4 vCPUs (AMD EPYC), summing to 2.0 min.", "r²SCAN+rVV10 single point, 10 runs (spin-polarised): from 7 s (24 atoms, 64 k-points, light settings) to 39 s (48 atoms, 32 k-points, light settings) on 16 vCPUs, summing to 2.7 min.", "r²SCAN+rVV10 relaxation, 3 runs (12 atoms, spin-polarised): from 10 s (576 k-points, 2 steps) to 27 s (256 k-points, 7 steps) on 16 vCPUs, summing to 53 s.", "r²SCAN+rVV10 single point with band energies, 2 runs (12 atoms, 576 k-points, spin-polarised): 8 s (bands at 9 k-points) and 12 s (bands at 146 k-points) on 16 vCPUs (AMD EPYC).", "Together these used 70 vCPU-minutes."]}}